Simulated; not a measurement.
{"formula": "HgRhF6", "space_group": "R-3", "property": "band gap", "method": {"name": "HSE06, without phonons or spin–orbit coupling", "program": "dft", "known_error": "In our one test on a magnet of a 4d or 5d metal HSE06's gap was about 2 eV wider than the measured one, and in 44 magnetic insulators of 3d metals it missed by 0.7 eV on average."}, "notes": ["Whether the gap is direct is judged in the zone of the magnetic cell, which is twice as large as the crystal's primitive cell and folds its bands.", "Spin–orbit coupling, which is left out, may change this gap.", "An atomic sphere holds only a third to three quarters of a 4d or 5d ion's spin.", "The remaining notes are on the crystal's structure and ground state.", "The magnetic orders were compared without spin–orbit coupling, which is strong on Rh, and can change which is lowest.", "r²SCAN can choose the wrong magnetic order, or give one to a crystal that really has none."], "caution": "The crystal's structure or ground state is in some doubt; see the notes after the results.", "structure": {"cell": {"a": 5.146, "c": 14.646}, "sites": [["Hg", "3a", 0, 0, 0], ["Rh", "3b", 0, 0, 0.5], ["F", "18f", 0.0202, 0.3784, 0.0899]], "relaxed_in": "r²SCAN", "starting_structure": "a calculated one from the Materials Project"}, "values": {"band_gap_eV": 2.15, "gap_type": "direct", "least_direct_gap_eV": 2.15, "band_gap_with_spin_orbit_eV": null, "sizes_of_the_largest_moments_within_atomic_spheres_μB": {"Rh": 0.63}}, "ground_state": {"method": "r²SCAN", "program": "dft", "energy_above_hull_meV_per_atom": 0, "band_gap_eV": 0.37, "band_gap_with_spin_orbit_eV": 0.32, "magnetic_order": "antiferromagnetic", "kind_of_order_is_decided_in_this_method": false}, "notes_on_the_results": {"notes": ["HSE06 with spin–orbit coupling isn't set up here for magnets. The change that the coupling makes in r²SCAN would leave a gap of 2.10 eV, but what it does to this partly filled shell there needn't hold in HSE06.", "The remaining notes are on the crystal's structure and ground state.", "The magnetic order is undecided, since the lowest states are too close to rank with confidence.", "The gap depends on the order: in r²SCAN and on the same k-points, another state, with a net moment of 1.0 μB per formula unit, has a gap that is 0.10 eV narrower."]}, "run_times": {"this_property": ["HSE06 single point with band energies (16 atoms, 32 k-points, bands at 3 k-points, spin-polarised): 46 s on 16 vCPUs (AMD EPYC)."]}}